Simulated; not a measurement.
{"formula": "NaSeO2Cl", "space_group": "P2_1/m", "property": "electric field gradients and quadrupole couplings", "method": {"name": "r²SCAN", "program": "dft", "known_error": "In our tests on 74 crystals, 83 quadrupole couplings of various elements lay typically 10% from the measured ones, and within 25% four times in five, though small ones can be far off."}, "notes": ["The gradients are for atoms at rest. Vzz is the tensor's principal value of largest size. A coupling is the size of eQVzz/h, for the isotope's tabulated quadrupole moment Q (Stone, IAEA, INDC(NDS)-0833, 2021). A site's number counts its element's sites in the structure's order.", "The remaining notes are on the crystal's structure and ground state.", "The gap in r²SCAN is typically 20 to 30% too narrow, by our tests."], "caution": "Some of these results are doubtful; see the notes after them.", "values": {"sites": {"Na": {"Vzz_1e21_V_per_m2": 0.46, "asymmetry": 0.19, "isotope": "23Na", "quadrupole_coupling_size_MHz": 1.15, "highest_NQR_line_MHz": 0.578}, "Se": {"Vzz_1e21_V_per_m2": -41.0, "asymmetry": 0.51}, "Cl": {"Vzz_1e21_V_per_m2": -1.34, "asymmetry": 0.92, "Vzz_axis": "at 86° to its shortest bond (to Na)", "isotope": "35Cl", "quadrupole_coupling_size_MHz": 2.64, "highest_NQR_line_MHz": 1.49}, "O1": {"Vzz_1e21_V_per_m2": -14.7, "asymmetry": 0.38, "isotope": "17O", "quadrupole_coupling_size_MHz": 9.13, "highest_NQR_line_MHz": 2.67}, "O2": {"Vzz_1e21_V_per_m2": 13.3, "asymmetry": 0.17, "isotope": "17O", "quadrupole_coupling_size_MHz": 8.24, "highest_NQR_line_MHz": 2.46}}}, "structure": {"cell": {"a": 6.024, "b": 3.979, "c": 7.307, "beta": 104.05}, "sites": [["Na", "2e", 0.2294, 0.25, 0.4652], ["Se", "2e", 0.1333, 0.25, 0.8978], ["Cl", "2e", 0.5624, 0.25, 0.276], ["O", "2e", 0.927, 0.25, 0.046], ["O", "2e", 0.9709, 0.25, 0.6841]], "relaxed_in": "r²SCAN", "starting_structure": "a calculated one from the Alexandria database"}, "ground_state": {"method": "r²SCAN", "program": "dft", "energy_above_hull_meV_per_atom": 63, "magnetic_order": "none"}, "notes_on_the_results": {"notes": ["By Löwdin's projections, Cl's p orbital along the axis of Vzz holds 1.93 electrons, and the two across it 1.90 each on average. These counts move charge from anions to cations, so they compare only between sites with like neighbours, and to about 0.03 electron. In our tests an imbalance of under 0.2 electron followed the gradient poorly.", "Where the asymmetry is near 1, Vzz's sign and axis say little."]}, "run_times": {"this_property": ["r²SCAN single point with electric field gradients (10 atoms, 240 k-points): 23 s on 4 vCPUs (Intel Xeon).", "r²SCAN single point (10 atoms, 240 k-points): 30 s on 4 vCPUs (Intel Xeon).", "Together these used 3.5 vCPU-minutes."]}}